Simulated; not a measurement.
{"formula": "ScHCl", "space_group": "R-3m", "property": "relaxed structure and formation energy", "method": {"name": "r²SCAN+rVV10", "program": "dft", "known_error": "On layered crystals in our tests, it missed measured formation enthalpies by 0.08 eV per atom and volumes by 1.9% on average. Its competing phases and elements may have used any of our builds. Put on one zero, their energies agreed within 0.13 meV per atom in nine of ten, but about one magnetic run in fifty ended in another state."}, "notes": ["A learned potential took the relaxation's first steps, and DFT finished it. No distortion of lower symmetry was looked for, except any that an order of spins or orbitals brings, so the crystal may be unstable against one.", "The hull is built from a list of measured and predicted phases of these elements, in the same method. Most of those were relaxed by a learned potential and then loosely by DFT, which in a few left the potential's cell as it was.", "In our tests the cohesive energies of 22 transition metals missed by 0.4 eV per atom on average, and a compound carries its elements' errors in proportion.", "The states at the Fermi level are averaged over about 0.1 eV.", "The formation energy leaves out zero-point energy, which matters with so much hydrogen.", "The formation energy is relative to hcp Sc (ferromagnetic in r²SCAN+rVV10, unlike the real metal; the moments lower that metal by about 40 meV per Sc atom), H₂ molecules and Cl₂ molecules.", "Our list of phases has no other structure of this formula, so none was compared."], "values": {"formation_energy_eV_per_atom": -1.614, "energy_above_hull_meV_per_atom": 0, "cohesive_energy_eV_per_atom": 4.23, "band_gap_eV": 0.0, "states_at_fermi_level_per_eV_per_atom": 0.2, "unenhanced_sommerfeld_coefficient_mJ_per_K2_per_mol_of_atoms": 0.46, "density_g_per_cm3": 2.95, "volume_Å3_per_atom": 15.29, "magnetic_order": "none", "dimensions_of_bonding": 2, "is_polar": false, "nearest_neighbours_Å": {"Sc–H": 2.0, "Sc–Cl": 2.57}, "neighbours": {"Sc": "4 H (1 at 2.00 and 3 at 2.07 Å) and 3 Cl at 2.57 Å", "H": "4 Sc (1 at 2.00 and 3 at 2.07 Å)", "Cl": "3 Sc at 2.57 Å"}, "shortest_distances_of_other_pairs_Å": {"Sc–Sc": 3.21}, "lowest_mixture_of_other_formulas": [{"formula": "ScH2", "space_group": "Fm-3m", "share_of_atoms": 0.4, "formation_energy_eV_per_atom": -0.775, "structure_is_from": "the Materials Project"}, {"formula": "Sc2HCl2", "space_group": "C2/m", "share_of_atoms": 0.333, "formation_energy_eV_per_atom": -1.67, "structure_is_from": "Alexandria"}, {"formula": "ScCl3", "space_group": "R-3", "share_of_atoms": 0.267, "formation_energy_eV_per_atom": -2.51, "structure_is_from": "the Materials Project"}], "energy_above_that_mixture_meV_per_atom": -78}, "structure": {"cell": {"a": 3.474, "c": 26.338}, "sites": [["Sc", "6c", 0, 0, 0.119], ["H", "6c", 0, 0, 0.195], ["Cl", "6c", 0, 0, 0.3912]], "relaxed_in": "r²SCAN+rVV10", "before_relaxation": {"source": "a calculated one from the Materials Project", "space_group": "R-3m", "cell": {"a": 3.495, "c": 27.695}, "sites": [["Sc", "6c", 0, 0, 0.1214], ["H", "6c", 0, 0, 0.1936], ["Cl", "6c", 0, 0, 0.3963]]}}, "notes_on_the_results": {"notes": ["Through its 4 H and 3 Cl, Sc shares edges with 9 Sc.", "The strongest bonds, judged by their lengths, form layers, and the shortest contact between those is Cl–Cl at 3.65 Å.", "No lower state came from starting with parallel spins.", "It has no gap, as the valence and conduction bands overlap, by at least 0.39 eV."]}, "run_times": {"relaxation_and_ground_state": ["r²SCAN+rVV10 single point, 4 runs (6 atoms): from 5 s (100 k-points, spin-polarised) to 7 s (432 k-points, spin-polarised, light settings) on 4 vCPUs (AMD EPYC), summing to 23 s.", "r²SCAN+rVV10 relaxation, 2 runs (6 atoms): 8 s (432 k-points, 8 steps) and 9 s (1,058 k-points, 6 steps) on 16 vCPUs (AMD EPYC).", "r²SCAN+rVV10 single point with band energies, 2 runs (6 atoms, 578 k-points): 6 s (bands at 267 k-points) and 10 s (bands at 1,008 k-points) on 16 vCPUs (AMD EPYC).", "r²SCAN+rVV10 single point with band energies (6 atoms, 578 k-points, bands at 8 k-points): 7 s on 4 vCPUs (AMD EPYC).", "Together these used 11 vCPU-minutes."]}}